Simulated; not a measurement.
{"formula": "Cu6Zn3Sn3Se4S8", "space_group": "Cm", "property": "surface energy and band edges", "of": {"face": "(0 2 3)", "terminations": ["Se4S8, with Cu6Zn3Sn3 at 0.78 Å beneath it as cut", "Cu6Zn3Sn3, with Se4S8 at 0.78 Å beneath it as cut"]}, "method": {"name": "r²SCAN on a slab", "program": "dft"}, "notes": ["The cut breaks 2.5 Cu–Se (2.42 to 2.44 Å), 1.9 Sn–S (2.46 Å), 1.9 Zn–S (2.35 to 2.36 Å) and 1.3 Cu–S (2.29 Å) bonds per nm², for the two new faces together.", "The slab's two sides differ, so its energy and stress are their means, and any pair of numbers is in the order of the terminations.", "The slab is bare and stoichiometric. A learned potential (PET-OMat) chose its cut.", "The values leave out spin–orbit coupling.", "The remaining notes are on the crystal's structure and ground state.", "r²SCAN puts Cu's and Ag's filled d levels too high, so such a compound's gap is typically 0.6 to 1.1 eV too narrow, and can close."], "caution": "Some of these results are doubtful; see the notes after them.", "structure": {"cell": {"a": 7.799, "b": 7.742, "c": 17.033, "beta": 103.3}, "sites": [["Cu", "4b", 0, 0.2345, 0], ["Cu", "4b", 0.1628, 0.2498, 0.3289], ["Cu", "4b", 0.3354, 0.2361, 0.6698], ["Zn", "2a", 0.1785, 0, 0.8422], ["Zn", "2a", 0.507, 0, 0.5133], ["Zn", "2a", 0.8412, 0, 0.1723], ["Sn", "2a", 0.0023, 0, 0.5086], ["Sn", "2a", 0.3323, 0, 0.1702], ["Sn", "2a", 0.6662, 0, 0.8401], ["Se", "2a", 0.2189, 0, 0.4168], ["Se", "2a", 0.5495, 0, 0.0791], ["Se", "2a", 0.695, 0, 0.4161], ["Se", "2a", 0.8852, 0, 0.7499], ["S", "2a", 0.0335, 0, 0.084], ["S", "2a", 0.3686, 0, 0.7529], ["S", "4b", 0.0493, 0.2551, 0.5973], ["S", "4b", 0.2141, 0.2437, 0.9275], ["S", "4b", 0.3772, 0.2565, 0.2578]], "relaxed_in": "r²SCAN", "starting_structure": "a calculated one from the Materials Project", "slab": {"atoms": 144, "thickness_A": 19.0, "surface_cell": {"a": 7.8, "b": 20.24, "gamma": 89.9}}}, "values": {"mean_surface_energy_J_per_m2": null, "ionisation_energy_eV": null, "electron_affinity_eV": null}, "ground_state": {"method": "r²SCAN", "program": "dft", "energy_above_hull_meV_per_atom": 18, "magnetic_order": "none"}, "notes_on_the_results": {"notes": ["As cut, the slab seems to have an electric field inside, from a polar cut or from charge that passes between its sides, and it wasn't relaxed. Another termination of this face needn't have one. Such a field tilts a slab's levels, and makes its energy depend on its thickness. So its figures are unreliable, and none is given as a value.", "The remaining notes are on the crystal's structure and ground state.", "The ground state's band edges weren't searched for again with spin–orbit coupling, so its gap with that may be too wide."], "on_the_method": {"known_error": "None applies, since it gives no value."}}, "run_times": {"this_property": ["The learned potential PET-OMat, first guess at the structure, which DFT may not use (24 atoms): 11 s on 4 vCPUs (AMD EPYC).", "The learned potential PET-OMat, screening and relaxations of candidate slabs, 7 runs: from 64 s (at most 128 atoms, 1 face) to 5.0 min (at most 128 atoms, 15 faces) on 16 vCPUs (AMD EPYC), summing to 15 min.", "r²SCAN single point, 42 runs: from 31 s (24 atoms, 72 k-points) to 12 min (120 atoms, 28 k-points, cell with vacuum) on 16 vCPUs (AMD EPYC), summing to 3.0 h.", "r²SCAN relaxation in a fixed cell, 12 runs (cell with vacuum): from 95 s (72 atoms, 6 k-points, 5 steps) to 18 min (120 atoms, 15 k-points, 6 steps) on 16 vCPUs, summing to 72 min.", "HSE06 single point with band energies (24 atoms, 48 k-points, bands at 1 k-point): 65 s on 32 vCPUs (AMD EPYC).", "HSE06 single point (24 atoms, 48 k-points): 5.1 min on 32 vCPUs (AMD EPYC).", "HSE06 single point with band energies (24 atoms, 48 k-points, bands at 5 k-points): 2.1 min on 32 vCPUs (AMD EPYC).", "r²SCAN single point with band energies (24 atoms, 48 k-points, bands at 1 k-point): 22 s on 16 vCPUs (AMD EPYC).", "HSE06 single point, 4 runs (72 atoms, cell with vacuum): from 15 min (6 k-points) to 18 min (9 k-points) on 16 vCPUs (AMD EPYC), summing to 65 min.", "Together these used 93 vCPU-hours.", "These runs were for 9 cuts of its faces together."]}}